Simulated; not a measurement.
{"fragment": "Ir(EtCp)(cod)", "formula": "IrC15H21", "covered_by": "NH*, 9 in the cell, or 5.6 a nm²", "abbreviations": {"EtCp": "ethylcyclopentadienyl, C7H9", "cod": "1,5-cyclooctadiene, C8H12"}, "face": "Ir(111)", "about": "Part of a network of reactions for the thermal atomic layer deposition of Ir on itself. The slab was cut from the crystal at rev-vdW-DF2's lattice (a = 3.859 Å), and is 11.1 Å thick, with its lowest 67% of atoms held. In rev-vdW-DF2's tests of this slab with Cl, CO and an adatom, a finer k-mesh than the energies' moved an energy of adsorption by up to 0.02 eV (1.0%), a wider cell (where the site was the same) by 0.05 eV (2.3%), and more held layers by 0.06 eV (2.9%), where the percentages are of those energies' mean size.", "method": "Plane-wave PAW DFT in our DFT code. rev-vdW-DF2 made the structures and vibrations, from starts that learned potentials proposed, and r²SCAN+rVV10, optB88-vdW and RPBE are single points on those structures. optB88-vdW is close kin to rev-vdW-DF2, so their agreement shows little. RPBE has no dispersion, so it binds large fragments too weakly, to the slab and to each other. A star marks what is adsorbed. Energies are electronic, with no zero-point energy unless they say so. PET-MAD ran with D3 dispersion. The slab is Ir150, with its lowest 100 atoms held, in a cell of 1.61 nm² by 32.5 Å, with a dipole correction. Its k-mesh is 2×2 shifted for structures and 3×3 shifted for energies, which are extrapolated from a Gaussian smearing of 0.2 eV. Each energy had a search for lower electronic states. rev-vdW-DF2's also tested for a magnet, and the other methods have spin only where it found one. In a bond or a structure the slab's atoms are marked (s) and the layer's (l), and z is from the slab's highest atom under the layer alone. Atoms count as bonded within 1.22 times the sum of their covalent radii plus 0.1 Å, and hollows of different stacking aren't told apart. Wavenumbers are with the slab held still, so by the reduced mass the stretch of a bond to one of its atoms is too low, by up to about half where that atom is much the lighter. The layer is held still too, so the stretch of a heavy atom's bond to one of its light atoms can be several times too low. The layer's copies are spectators, and whatever the equation names is added to them. Every structure has that same count, which stay whole on the slab but are arranged anew, and its energy is taken against the layer alone, as its own search arranged it, which needn't be the lowest way. What is added can squeeze the spectators into the rest of a small cell, which can cost more than on a wide face at this coverage. Only a metal atom that is added, bare or in a complex, may bond to spectators, and not if one of its ligands is their like. Any other bond to one counts as another species, and so as another step. Whether such a layer would form, or last at a process's temperature, isn't tested here.", "the_layer_alone_in_rev-vdW-DF2": {"copies_by_their_bonds": {"N to 3 Ir": 9}}, "known_errors": ["Against 9 binding energies of H, O and small molecules on Ru, Rh and Ir, derived from measurements, the mean absolute error was 0.33 eV (29% of the mean size) in rev-vdW-DF2, 0.49 (43%) in r²SCAN+rVV10, 0.33 (29%) in optB88-vdW and 0.29 (25%) in RPBE. In rev-vdW-DF2, all of them were too strong. RPBE's error is mostly that of NH₃ and two alkanes, which it binds too weakly or not at all. In rev-vdW-DF2, 7 differences between them of over 0.2 eV (0.61 on average) were 25% off, and 100% had the right sign. So rev-vdW-DF2 missed our pass mark (0.2 eV and 25%, with differences under 50% off and 85% right in sign). Trends between faces are barely tested. No measured case had a halogen, a precursor or a large ligand, or was on Mo or a compound.", "In all 26 whole reactions that were checked against tabulated enthalpies (of metal halides, carbonyls and RuO₄), all four methods put the way from the gaseous precursor to the film too far uphill, by a mean 1.6 to 1.9 eV a molecule (47% to 57% of the mean size). Their spread doesn't show this error, and how it's shared among the steps is unknown.", "That check is of clean faces. Among spectators only two values were checked, water's binding among O on Ru and CO's barrier to burning among O on Rh (with 0.44 of a layer, against the measured 0.5), and the mean absolute error was 0.18 eV (20% of the mean size) in rev-vdW-DF2, 0.33 (37%) in r²SCAN+rVV10, 0.18 (21%) in optB88-vdW and 0.27 (30%) in RPBE. These are too few for a pass.", "A lower arrangement may exist. A fragment that is no step's reactant has seldom had such a start.", "Of 161 random states and tops on covered faces, a search twice as long from another seed found one lower by over 0.1 eV for 29 (18%), by 1.12 eV at most, and only a higher one for 25. It found one for 1 of the 2 that had none.", "In 14 random cases with no spin in the narrower cells, VASP's r²SCAN+rVV10 gave the saddles' heights over their two ends within 0.008 eV of this program's on average (1.0% of their mean size), and 0.04 eV at worst."], "search": "The learned potential PET-MAD relaxed 56 starts, and then 32 changes to the lowest. The starts brought the free molecule down onto the layer or into a hole in it, or took its poses from the clean face, so a lower form may lie behind a barrier. Another learned potential relaxed the lowest again. DFT relaxed 4 of the proposed structures.", "reaction": "Ir(EtCp)(cod)(g) → Ir(EtCp)(cod)*", "its_energy_eV": {"covered": {"rev-vdW-DF2": -1.13, "r²SCAN+rVV10": -1.41, "optB88-vdW": -1.37, "RPBE": 0.46, "range": "1.87 eV, 171% of their mean size (0.28 eV without RPBE)", "signs": "differ, but only by RPBE's"}, "clean": {"rev-vdW-DF2": -1.34, "r²SCAN+rVV10": -1.66, "optB88-vdW": -1.46, "RPBE": 0.24}}, "rise_from_the_clean_face_eV": {"rev-vdW-DF2": 0.21, "r²SCAN+rVV10": 0.24, "optB88-vdW": 0.09, "RPBE": 0.21, "range": "0.15 eV, 80% of their mean size (0.15 eV without RPBE)", "signs": "agree"}, "in_rev-vdW-DF2": {"bonded": "it lies clear of the slab", "bonded_on_the_clean_face": "C to 1 Ir", "bonds_to_the_slab_Å": "none, and the nearest contact is 2.85 Å", "own_bonds_Å": {"C2–C6": 1.53, "Ir1–C9": 2.24, "C6–C9": 1.5, "Ir1–C10": 2.29, "C9–C10": 1.45, "Ir1–C12": 2.29, "C10–C12": 1.42, "Ir1–C14": 2.25, "C12–C14": 1.44, "Ir1–C16": 2.27, "C9–C16": 1.44, "C14–C16": 1.43, "Ir1–C18": 2.14, "Ir1–C20": 2.12, "C18–C20": 1.44, "C20–C22": 1.52, "C22–C25": 1.54, "Ir1–C28": 2.12, "C25–C28": 1.53, "Ir1–C30": 2.12, "C28–C30": 1.44, "C30–C32": 1.52, "C18–C35": 1.53, "C32–C35": 1.54}, "bader_charge_e": -0.03, "bader_charges_e": {"Ir1": 0.51, "C2": 0.02, "C6": 0.07, "C9": -0.1, "C10": -0.1, "C12": -0.1, "C14": -0.13, "C16": -0.12, "C18": -0.11, "C20": -0.09, "C22": 0.06, "C25": 0.05, "C28": -0.1, "C30": -0.09, "C32": 0.04, "C35": 0.03}, "work_function_eV": {"the_layer_alone": 3.59, "with_it": 3.56}, "wavenumbers_cm-1": "23 26 40 42 59 61 70 94 112 116 168 176 207 230 245 262 273 292 311 326 353 398 413 427 491 503 528 572 583 605 619 687 695 772 779 784 805 815 823 827 836 851 870 879 886 896 905 958 969 975 990 998 999 1015 1027 1037 1050 1061 1069 1074 1141 1153 1163 1185 1188 1218 1219 1225 1247 1276 1280 1295 1306 1308 1334 1336 1342 1354 1372 1390 1392 1409 1429 1430 1435 1443 1445 1447 1455 1463 2857 2886 2906 2914 2918 2931 2940 2940 2945 2948 2969 2975 2987 2990 2994 3002 3006 3090 3106 3126 3141", "to_the_nearest_spectators_Å": ["H15–H(l) 2.26", "H15–H(l) 2.45", "C2–H(l) 2.53"], "structure_Å": "Ir1 0.00 0.00 4.62; C2 -0.06 -4.00 4.06; H3 -0.48 -4.96 4.41; H4 0.67 -4.23 3.27; H5 -0.87 -3.41 3.59; C6 0.59 -3.25 5.22; H7 1.40 -3.86 5.64; H8 -0.14 -3.11 6.04; C9 1.15 -1.91 4.82; C10 1.77 -0.96 5.72; H11 1.81 -1.04 6.80; C12 2.27 0.12 4.94; H13 2.75 1.01 5.33; C14 1.98 -0.15 3.56; H15 2.25 0.46 2.70; C16 1.34 -1.43 3.48; H17 1.07 -1.93 2.55; C18 -1.07 1.58 3.64; H19 -0.60 1.87 2.70; C20 -0.45 2.06 4.85; H21 0.45 2.67 4.72; C22 -1.21 2.37 6.13; H23 -0.47 2.54 6.92; H24 -1.79 3.31 6.03; C25 -2.12 1.20 6.54; H26 -2.21 1.17 7.64; H27 -3.14 1.34 6.16; C28 -1.56 -0.14 6.05; H29 -1.28 -0.83 6.85; C30 -1.98 -0.74 4.80; H31 -2.01 -1.83 4.77; C32 -2.98 -0.08 3.87; H33 -4.00 -0.12 4.31; H34 -3.02 -0.67 2.94; C35 -2.58 1.37 3.53; H36 -2.88 1.61 2.50; H37 -3.11 2.09 4.18; H(l) 1.80 2.61 2.15; H(l) 4.43 -0.51 2.13; H(l) -1.07 -5.26 2.11"}, "notes": ["Ir(EtCp)(cod)* is bound differently on the clean face (C to 1 Ir), so the two faces' values are of unlike states."], "run_times": ["a search for a fragment's layers with the learned potential PET-MAD (200 atoms): 5,851 s on 16 vCPUs (AMD EPYC).", "anneals by molecular dynamics, and relaxations with a learned potential, and not DFT (168 atoms): 184 s on one shared H100.", "relaxations with a learned potential, and not DFT, 2 runs (168 to 205 atoms): 2 to 3 s each on one shared H100.", "rev-vdW-DF2 relaxation of a slab in our DFT code, 8 runs (168 to 205 atoms): 226 to 2,493 s each on 16 vCPUs (AMD EPYC, Intel Xeon).", "a run of our DFT code that needed more memory, 2 runs (168 atoms): 299 to 315 s each on 16 vCPUs (AMD EPYC).", "rev-vdW-DF2 single point on a slab in our DFT code, with a search for lower electronic states, 3 runs (168 to 205 atoms): 910 to 1,170 s each on 32 vCPUs (AMD EPYC).", "a search for a fragment's poses with the learned potential PET-MAD (187 atoms): 888 s on 16 vCPUs (AMD EPYC).", "a search for a fragment's poses among spectators with the learned potential PET-MAD (205 atoms): 1,094 s on 16 vCPUs (Intel Xeon).", "r²SCAN+rVV10 single point on a slab in our DFT code, with a search for lower electronic states (168 atoms): 865 s on 16 vCPUs (AMD EPYC).", "optB88-vdW single point on a slab in our DFT code, with a search for lower electronic states (168 atoms): 313 s on 16 vCPUs (AMD EPYC).", "RPBE single point on a slab in our DFT code, with a search for lower electronic states (168 atoms): 285 s on 16 vCPUs (AMD EPYC).", "rev-vdW-DF2 single point on a slab in our DFT code, with a search for lower electronic states (168 atoms): 105 s on 16 vCPUs (AMD EPYC).", "rev-vdW-DF2 force constants of an adsorbate by finite differences in our DFT code, 7 runs (205 atoms): 1,817 to 5,544 s each on 16 vCPUs (AMD EPYC, Intel Xeon).", "r²SCAN+rVV10 single point on a slab in our DFT code, with a search for lower electronic states (205 atoms): 1,112 s on 32 vCPUs (Intel Xeon).", "optB88-vdW single point on a slab in our DFT code, with a search for lower electronic states (205 atoms): 170 s on 32 vCPUs (Intel Xeon).", "RPBE single point on a slab in our DFT code, with a search for lower electronic states (205 atoms): 488 s on 32 vCPUs (Intel Xeon)."]}